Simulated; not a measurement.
{"formula": "Sr4AuGa3", "space_group": "Pmm2", "property": "relaxed structure and formation energy", "method": {"name": "r²SCAN", "program": "dft", "known_error": "On alloys and other crystals with few anions or none in our tests, it missed measured formation enthalpies by 0.05 eV per atom and volumes by 1.5% on average. Its competing phases and elements may have used any of our builds. Put on one zero, their energies agreed within 0.13 meV per atom in nine of ten, but about one magnetic run in fifty ended in another state."}, "notes": ["A learned potential took the relaxation's first steps, and DFT finished it. No distortion of lower symmetry was looked for, except any that an order of spins or orbitals brings, so the crystal may be unstable against one.", "The values with spin–orbit coupling rest on a further run, with no atom moved. All the others leave it out.", "The hull is built from a list of measured and predicted phases of these elements, in the same method. Most of those were relaxed by a learned potential and then loosely by DFT, which in a few left the potential's cell as it was.", "In our tests the cohesive energies of 22 transition metals missed by 0.4 eV per atom on average, and a compound carries its elements' errors in proportion.", "The states at the Fermi level are averaged over about 0.1 eV.", "A label such as Sr1 counts that element's sites, in the structure's order.", "The formation energy is relative to fcc Sr (ferromagnetic in r²SCAN, unlike the real metal; the moments lower that metal by about 8 meV per Sr atom), fcc Au and α-Ga.", "Our list of phases has no other structure of this formula, so none was compared."], "values": {"formation_energy_eV_per_atom": -0.536, "energy_above_hull_meV_per_atom": 46, "cohesive_energy_eV_per_atom": 2.93, "band_gap_eV": 0.0, "states_at_fermi_level_per_eV_per_atom": 0.79, "unenhanced_sommerfeld_coefficient_mJ_per_K2_per_mol_of_atoms": 1.86, "density_g_per_cm3": 5.1, "volume_Å3_per_atom": 30.81, "magnetic_order": "none", "formation_energy_with_spin_orbit_eV_per_atom": -0.542, "band_gap_with_spin_orbit_eV": 0.0, "states_at_fermi_level_with_spin_orbit_per_eV_per_atom": 0.77, "dimensions_of_bonding": 3, "is_polar": true, "nearest_neighbours_Å": {"Au–Ga": 2.59, "Ga–Ga": 2.61, "Sr–Ga": 3.31, "Sr–Au": 3.33}, "neighbours": {"Sr1": "6 Ga (2 at 3.35 and 4 at 3.43 Å), 1 Au at 3.37 Å and 6 Sr (2 at 3.94 and 4 at 4.09 Å)", "Sr2": "2 Au at 3.33 Å, 5 Ga (1 at 3.40 and 4 at 3.44 Å) and 6 Sr (2 at 3.94 and 4 at 4.12 Å)", "Sr3": "7 Ga (2 at 3.33, 4 at 3.43 and 1 at 3.46 Å) and 6 Sr (2 at 3.94 and 4 at 4.12 Å)", "Sr4": "3 Ga (2 at 3.31 and 1 at 3.38 Å), 4 Au at 3.43 Å and 6 Sr (2 at 3.94 and 4 at 4.09 Å)", "Au": "2 Ga at 2.59 Å (119° apart) and 7 Sr (2 at 3.33, 1 at 3.37 and 4 at 3.43 Å)", "Ga1 and Ga3": "2 Ga at 2.61 Å (118° apart) and 7 Sr at 3.33 to 3.43 Å", "Ga2": "2 Au at 2.59 Å (119° apart) and 7 Sr (2 at 3.31, 4 at 3.44 and 1 at 3.46 Å)"}, "lowest_mixture_of_other_formulas": [{"formula": "Sr8Ga7", "space_group": "P2_13", "share_of_atoms": 0.625, "formation_energy_eV_per_atom": -0.481, "structure_is_from": "the Materials Project"}, {"formula": "SrAu", "space_group": "P2_1/m", "share_of_atoms": 0.25, "formation_energy_eV_per_atom": -0.822, "structure_is_from": "the Materials Project"}, {"formula": "SrGa2", "space_group": "P6/mmm", "share_of_atoms": 0.125, "formation_energy_eV_per_atom": -0.602, "structure_is_from": "the Materials Project"}], "energy_above_that_mixture_meV_per_atom": 46}, "structure": {"cell": {"a": 4.473, "b": 4.842, "c": 11.381}, "sites": [["Sr", "1a", 0, 0, 0], ["Sr", "1b", 0, 0.5, 0.4978], ["Sr", "1c", 0.5, 0, 0.7146], ["Sr", "1d", 0.5, 0.5, 0.2125], ["Au", "1a", 0, 0, 0.2963], ["Ga", "1b", 0, 0.5, 0.7969], ["Ga", "1c", 0.5, 0, 0.4109], ["Ga", "1d", 0.5, 0.5, 0.9158]], "relaxed_in": "r²SCAN", "before_relaxation": {"source": "a calculated one from the Alexandria database", "space_group": "Pmm2", "cell": {"a": 4.544, "b": 4.742, "c": 11.626}, "sites": [["Sr", "1a", 0, 0, 0], ["Sr", "1b", 0, 0.5, 0.4981], ["Sr", "1c", 0.5, 0, 0.7133], ["Sr", "1d", 0.5, 0.5, 0.2119], ["Au", "1a", 0, 0, 0.2949], ["Ga", "1b", 0, 0.5, 0.7948], ["Ga", "1c", 0.5, 0, 0.4147], ["Ga", "1d", 0.5, 0.5, 0.9175]]}}, "notes_on_the_results": {"notes": ["No moments survive from a start with parallel spins."]}, "run_times": {"relaxation_and_ground_state": ["The learned potential PET-MAD, first guess at the structure, which DFT may not use (8 atoms): 10 s on 4 vCPUs (AMD EPYC).", "r²SCAN single point, 4 runs (8 atoms): from 21 s (144 k-points, light settings) to 52 s (40 k-points, spin-polarised) on 4 vCPUs, summing to 2.2 min.", "r²SCAN relaxation (8 atoms, 168 k-points, 7 steps): 18 s on 16 vCPUs (AMD EPYC).", "r²SCAN single point with band energies (8 atoms, 192 k-points, bands at 192 k-points): 14 s on 16 vCPUs (AMD EPYC).", "r²SCAN single point with density of states (8 atoms, 108 k-points, 864-point k-mesh for the density of states): 16 s on 16 vCPUs (AMD EPYC).", "r²SCAN+SOC single point with density of states (8 atoms, 108 k-points, 864-point k-mesh for the density of states): 41 s on 16 vCPUs (AMD EPYC).", "Together these used 33 vCPU-minutes."]}}